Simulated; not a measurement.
{"formula": "Rb2LiAg3F12", "space_group": "R-3", "property": "electric field gradients and quadrupole couplings", "method": {"name": "r²SCAN", "program": "dft", "known_error": "In our tests on 74 crystals, 83 quadrupole couplings of various elements lay typically 10% from the measured ones, and within 25% four times in five, though small ones can be far off."}, "notes": ["The gradients are for atoms at rest. Vzz is the tensor's principal value of largest size. A coupling is the size of eQVzz/h, for the isotope's tabulated quadrupole moment Q (Stone, IAEA, INDC(NDS)-0833, 2021). A site's number counts its element's sites in the structure's order.", "The remaining notes are on the crystal's structure and ground state.", "In our tests on oxides and fluorides of Cu or Ag that is beyond divalent, the gap in r²SCAN was typically 45 to 65% narrower than HSE06's, which may itself be too wide."], "values": {"sites": {"Rb": {"Vzz_1e21_V_per_m2": 2.51, "asymmetry": 0.0, "isotope": "87Rb", "quadrupole_coupling_size_MHz": 8.1, "highest_NQR_line_MHz": 4.05}, "Li": {"Vzz_1e21_V_per_m2": -0.025, "asymmetry": 0.0, "Vzz_axis": "along c", "isotope": "7Li", "quadrupole_coupling_size_MHz": 0.024, "highest_NQR_line_MHz": 0.012}, "Ag": {"Vzz_1e21_V_per_m2": -21.3, "asymmetry": 0.07}, "F1": {"Vzz_1e21_V_per_m2": 21.1, "asymmetry": 0.06}, "F2": {"Vzz_1e21_V_per_m2": 20.6, "asymmetry": 0.04}}}, "structure": {"cell": {"a": 7.619, "c": 16.431}, "sites": [["Rb", "6c", 0, 0, 0.3691], ["Li", "3a", 0, 0, 0], ["Ag", "9d", 0.5, 0, 0.5], ["F", "18f", -0.0036, 0.2122, 0.9275], ["F", "18f", 0.068, 0.5956, 0.9]], "relaxed_in": "r²SCAN", "starting_structure": "a guess, made by putting other elements into another crystal's structure, and relaxing or resizing it with learned potentials"}, "ground_state": {"method": "r²SCAN", "program": "dft", "energy_above_hull_meV_per_atom": 0, "magnetic_order": "none"}, "run_times": {"this_property": ["r²SCAN single point with electric field gradients (18 atoms, 162 k-points): 7 s on 16 vCPUs (Intel Xeon)."]}}